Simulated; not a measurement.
{"formula": "BaSn2VF8", "space_group": "P-1", "property": "magnetic ordering temperature, exchange couplings and magnons", "method": {"name": "r²SCAN+U (U = 1 eV on V) fit to collinear orders' energies, with a classical Monte Carlo", "program": "The DFT code and UppASD 6.0.2", "known_error": "On oxides and fluorides with a U it was mostly too low, and came within a quarter of the measured ordering temperature for 7 of 9 in our first test but only 1 of 11 in a second, where it gave 0.1 to 2 times the measured one, and it was far too high for a ferromagnetic iodide."}, "notes": ["These values belong to the calculated collinear order, which may well not be the real one, and another order would have others.", "The couplings are from the energies of collinear orders, with the relaxed crystal held. 14 runs were made, in cells of up to 24 atoms. The k-meshes have 24 to 36 points.", "The model leaves out anisotropy, which can hold a collinear order against a small gain.", "The Curie–Weiss temperature is much rougher than an ordering temperature, and can have the wrong sign where couplings compete.", "A coupling's neighbours are the number of such pairs that an atom of its first site has, on average.", "With the same couplings, quantum spins S would have mean-field and Curie–Weiss temperatures (S + 1)/S times as large as these classical ones.", "With a U the couplings and magnons may still be too strong. Classical spins order too low, which can hide that in the temperature.", "The values leave out spin–orbit coupling.", "The remaining notes are on the crystal's structure and ground state.", "In our tests on five chlorides and bromides, the gap in r²SCAN with a U was up to 1.5 eV too narrow. We have tested no fluoride, whose gap may be several eV too narrow.", "r²SCAN+U can choose the wrong magnetic order, or give one to a crystal that really has none."], "caution": "Some of these results are doubtful; see the notes after them.", "structure": {"cell": {"a": 4.917, "b": 5.53, "c": 7.271, "alpha": 85.18, "beta": 91.17, "gamma": 84.99}, "sites": [["Ba", "1a", 0, 0, 0], ["Sn", "2i", 0.4878, 0.454, 0.7175], ["V", "1b", 0, 0, 0.5], ["F", "2i", 0.1307, 0.7343, 0.7212], ["F", "2i", 0.1537, 0.2547, 0.6653], ["F", "2i", 0.3159, 0.9301, 0.3205], ["F", "2i", 0.4365, 0.2759, 0.9789]], "relaxed_in": "r²SCAN+U (U = 1 eV on V)", "starting_structure": "a calculated one from the Alexandria database"}, "values": {"curie_temperature_K": null, "mean_field_temperature_K": null, "curie_weiss_temperature_K": 0.32, "model_keeps_the_order": false, "magnon_bandwidth_meV": null, "mean_spins_with_what_they_induce_μB": {"V": 3.0}, "chief_couplings": [{"pair": "V–V", "distance_Å": 4.92, "neighbours": 2, "J_meV": 0.02}, {"pair": "V–V", "distance_Å": 5.53, "neighbours": 2, "J_meV": 0.02}, {"pair": "V–V", "distance_Å": 7.07, "neighbours": 2, "J_meV": 0.02}, {"pair": "V–V", "distance_Å": 7.27, "neighbours": 2, "J_meV": -0.01}, {"pair": "V–V", "distance_Å": 8.69, "neighbours": 2, "J_meV": -0.01}, {"pair": "V–V", "distance_Å": 8.76, "neighbours": 2, "J_meV": 0.0}]}, "ground_state": {"method": "r²SCAN+U", "program": "dft", "energy_above_hull_meV_per_atom": 88, "magnetic_order": "ferromagnetic", "kind_of_order_is_decided_in_this_method": false}, "notes_on_the_results": {"notes": ["They are fitted to E = −Σ J e·e over pairs of unit vectors, so a positive J favours parallel spins. There are 6 couplings, out to 8.8 Å, which take in those of longer bonds. The fit has no separate term for one bond within that reach, at 7.71 Å, so its coupling is either missing or taken in by others. The fit misses the energies by 0.00 meV per spin, where those energies span 0.12 meV per spin.", "All of one atom's couplings add up to: V +0.08 meV.", "Cooled in UppASD, the model ends in another collinear order, 0.04 meV per spin below this order. That gain is 50.6% of the cooled state's energy. In that state the V–V pairs at 7.27 Å that are parallel in this order have a mean cosine of −1.00, and the V–V pairs at 8.69 Å that are parallel in this order have a mean cosine of −1.00.", "In a classical Monte Carlo (UppASD) the cooled state orders at 0.50 K, against 0.65 K in mean field. Since that state isn't the collinear order that was calculated, neither of its temperatures is given as a value.", "The remaining notes are on the crystal's structure and ground state.", "The magnetic order is undecided, since the lowest states are too close to rank with confidence."]}, "run_times": {"this_property": ["r²SCAN+U single point, 14 runs (24 atoms, spin-polarised): from 9 s (24 k-points) to 16 s (36 k-points) on 16 vCPUs, summing to 2.9 min.", "UppASD, classical Heisenberg Monte Carlo temperature scan with the model's ground state (1 spin and 6 couplings per cell, supercells of some thousands of spins): 33 s on 16 vCPUs (AMD EPYC).", "Together these used 55 vCPU-minutes."]}}